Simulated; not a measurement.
{"material": "P6₃/mmc Zr(0001) on P-6m2 MoC(11-20)", "family": "joints between two conductors", "design": {"substrate": "MoC", "film": "Zr", "fit": 1}, "method": "One abrupt interface between two stoichiometric slabs in vacuum, at 0 K, with the film strained to the substrate. Indices are on the axes of each space group's standard setting. Each crystal was relaxed beforehand in r²SCAN+rVV10 in VASP. The learned potential PET-MAD ranked its faces and endings, and with D3 chose the arrangement, and but for magnetic metals and some other magnets set the film's thinning and inner displacements and each slab's far face, which DFT holds as they are. r²SCAN+rVV10 in our DFT code (PAW, 480 eV, dipole correction) relaxed up to 6 Å on each side of the interface, and the same atoms of each slab alone, for up to three pairs of endings. The values are those of the pair with the highest work of separation less the cost of its two cuts, which is the potential's less what the bare slabs gain in DFT.", "check_against_measurements": {"summary": "The works were compared with published values for 30 pairs. The 6 pairs of solid elements, whose values rest on estimated surface energies, were 0.27 J/m² off (root mean square), but the 24 of a metal on a carbide, nitride or boride, mostly measured as liquid drops and then raised by 28% (the median by which the solid metals' calculated surface energies exceed their liquids' measured surface tensions), were 1.3 J/m² too high on average, and their differences hardly beat predicting none (1.15 against 1.26 J/m²). The work functions of 41 faces, nearly all of elements, were 0.31 eV off, and 0.11 eV too low on average. Works between other compounds, and the distance, are unchecked. About a fifth of the library was added after this comparison: most of its magnets, ordered alloys and semimetals, every crystal of over 24 atoms, and those with Pr, Nd or a noble gas.", "properties": {"work of separation": {"bar": "missed, with an error in a change of 1.18 J/m², against a bar of 0.45 and 1.44 for predicting no change", "least_change_taken_as_resolved": "1.45 J/m²"}, "contact potential": {"bar": "missed, with an error in a change of 0.41 eV, against a bar of 0.30 and 0.82 for predicting no change", "least_change_taken_as_resolved": "0.45 eV"}}}, "warnings": ["Nothing tests how far the two crystals would react in time, or whether this interface could be grown. Other faces, endings or oxygen contents can give very different values."], "substrate": {"formula": "MoC", "space_group": "P-6m2", "lattice_lengths_A": [2.909, 2.909, 2.82], "face": "(11-20)", "cells_in_the_ending": 1, "outer_planes_before_relaxing": "MoC, MoC at 1.5 Å, MoC at 2.9 Å", "on_the_relaxed_bare_face": "each element's outermost atom lies at a depth of 0.0 Å for Mo and 0.1 Å for C", "bare_work_function_eV": 4.31}, "film": {"formula": "Zr", "space_group": "P6_3/mmc", "lattice_lengths_A": [3.236, 3.236, 5.14], "face": "(0001)", "cells_in_the_ending": 1, "outer_planes_before_relaxing": "Zr, Zr at 2.6 Å", "note": "The lattice lengths are the unstrained crystal's, and the bare levels the strained film's.", "bare_work_function_eV": 4.34}, "fit": "3 cells of Zr(0001) on 2 of MoC(11-20), with [01-10] along [0001], in 28.4 Å² and 47 atoms; the film is strained by +3.8% and +0.6% in the plane and −1.5% along its normal", "values": {"work_of_separation_J_per_m2": 4.73, "shortest_distance_across_A": 2.12, "contact_potential_eV": 0.03}, "standard_errors": {}, "definitions": {"work_of_separation_J_per_m2": "The energy to part the interface into two relaxed slabs, with the film still strained.", "shortest_distance_across_A": "The shortest distance between an atom of the substrate and one of the film.", "contact_potential_eV": "The film's work function less the substrate's, on the bare faces that join."}, "search": ["the learned potential PET-MAD, with D3's dispersion, relaxed 32 placings, and has a work of separation of 4.97 J/m² for this one", "MoC ends, before relaxing and in one cell of its face, in MoC, MoC at 1.5 Å, MoC at 2.9 Å", "Zr ends, before relaxing and in one cell of its face, in Zr, Zr at 2.6 Å"], "other_endings": [], "bonding": "shortest distance across 2.12 Å (Zr–C, the film's atom first); contacts within 1.17 times their covalent radii and 0.7 Å of both atoms' shortest: Zr–C 10.6 per nm² at 2.12–2.42 Å, Zr–Mo 14.1 per nm² at 2.68–2.92 Å", "structure": {"cell_A": [[-5.639, 0.0, 0.0], [-2.82, -5.038, 0.0], [0.0, 0.0, 35.84]], "symbols": "Mo C Mo C Mo C Mo C Mo C Mo C Mo C Mo C Mo C Mo C Mo C Mo C Mo C Mo C Mo C Mo C Zr Zr Zr Zr Zr Zr Zr Zr Zr Zr Zr Zr Zr Zr Zr", "substrate_atoms": 32, "positions_from_the_learned_potential_A": [[-5.64, -2.59, 6.9], [-4.23, -4.03, 7.01], [-2.82, -5.02, 8.24], [-4.23, -1.65, 8.25], [-5.64, -2.52, 9.71], [-4.23, -4.2, 9.71], [-2.82, -5.04, 11.15], [-4.23, -1.68, 11.16], [-5.64, -2.52, 12.63], [-4.23, -4.2, 12.6], [-5.64, -0.0, 14.05], [-4.23, -1.69, 14.08], [-5.62, -2.53, 15.55], [-4.24, -4.19, 15.48], [-2.84, -0.04, 16.83], [-4.18, -1.7, 17.2], [-2.82, -2.59, 6.9], [-7.05, -4.03, 7.01], [-5.64, -5.02, 8.24], [-1.41, -1.65, 8.25], [-2.82, -2.52, 9.71], [-7.05, -4.2, 9.71], [-5.64, -5.04, 11.15], [-1.41, -1.68, 11.16], [-2.82, -2.52, 12.63], [-7.05, -4.19, 12.6], [-2.82, -0.0, 14.04], [-1.41, -1.69, 14.06], [-2.83, -2.53, 15.55], [-7.06, -4.17, 15.5], [-5.64, -0.06, 16.85], [-1.41, -1.53, 16.73], [-4.45, -3.71, 28.94], [-5.33, -2.03, 26.55], [-4.45, -3.7, 23.96], [-5.41, -2.2, 21.44], [-4.4, -3.52, 18.65], [-1.63, -2.03, 28.94], [-2.51, -0.35, 26.55], [-1.63, -2.02, 23.96], [-2.3, -0.34, 21.43], [-1.65, -2.28, 18.7], [-4.45, -0.35, 28.94], [-2.51, -3.71, 26.55], [-4.45, -0.34, 23.96], [-2.59, -3.54, 21.45], [-4.38, -0.43, 19.28]], "relaxed_positions_A": [[-5.64, -2.59, 6.9], [-4.23, -4.03, 7.01], [-2.82, -5.02, 8.24], [-4.23, -1.65, 8.25], [-5.64, -2.52, 9.71], [-4.23, -4.2, 9.71], [-2.82, -5.04, 11.15], [-4.23, -1.68, 11.16], [-5.64, -2.52, 12.61], [-4.23, -4.2, 12.6], [-5.64, 0.0, 14.03], [-4.23, -1.69, 14.09], [-5.65, -2.51, 15.55], [-4.24, -4.17, 15.49], [-2.81, -0.06, 16.88], [-4.32, -1.67, 17.22], [-2.82, -2.59, 6.9], [-7.05, -4.03, 7.01], [-5.64, -5.02, 8.24], [-1.41, -1.65, 8.25], [-2.82, -2.52, 9.71], [-7.05, -4.2, 9.71], [-5.64, -5.04, 11.15], [-1.41, -1.68, 11.16], [-2.82, -2.52, 12.61], [-7.05, -4.19, 12.6], [-2.82, 0.01, 14.04], [-1.41, -1.69, 14.05], [-2.83, -2.51, 15.54], [-7.04, -4.18, 15.49], [-5.64, -0.02, 16.82], [-1.43, -1.55, 16.76], [-4.17, -3.77, 28.94], [-5.05, -2.08, 26.54], [-4.17, -3.76, 23.95], [-5.16, -2.27, 21.52], [-3.97, -3.45, 18.62], [-1.35, -2.09, 28.94], [-2.23, -0.4, 26.54], [-1.35, -2.08, 23.95], [-1.98, -0.38, 21.32], [-1.03, -2.28, 18.71], [-4.17, -0.41, 28.94], [-2.23, -3.76, 26.54], [-4.17, -0.4, 23.95], [-2.34, -3.53, 21.48], [-4.25, -0.44, 19.3]], "largest_force_eV_per_A": 0.031}, "run_times": ["structure search with the learned potential PET-MAD and D3 (47 atoms): 72 s on 16 vCPUs (AMD EPYC).", "r²SCAN+rVV10 relaxation of a slab in our DFT code, 2 runs (32 to 47 atoms): 66 to 271 s each on 16 vCPUs (Intel Xeon).", "r²SCAN+rVV10 single point of a slab in our DFT code, 2 runs (32 to 47 atoms): 15 to 111 s each on 16 vCPUs (AMD EPYC, Intel Xeon).", "r²SCAN+rVV10 relaxation of a slab in our DFT code (15 atoms): 83 s on 16 vCPUs (Intel Xeon).", "r²SCAN+rVV10 single point of a slab in our DFT code (15 atoms): 59 s on 16 vCPUs (Intel Xeon)."]}